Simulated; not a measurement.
{"formula": "RbYMnSe3", "space_group": "Cmcm", "property": "band gap", "method": {"name": "HSE06, without phonons or spin–orbit coupling", "program": "dft", "known_error": "In our tests on eight chalcogenides of divalent manganese, HSE06 missed the measured gap by 0.3 eV on average, and was about 1 eV too narrow in the one oxide."}, "notes": ["Whether the gap is direct is judged in the zone of the magnetic cell, which is twice as large as the crystal's primitive cell and folds its bands.", "Excitations within a partly filled d shell can absorb light far below this gap.", "The remaining notes are on the crystal's structure and ground state.", "r²SCAN+rVV10 can choose the wrong magnetic order, or give one to a crystal that really has none."], "structure": {"cell": {"a": 4.16, "b": 15, "c": 10.982}, "sites": [["Rb", "4c", 0, 0.2579, 0.25], ["Y", "4a", 0, 0, 0], ["Mn", "4c", 0, 0.5393, 0.25], ["Se", "4c", 0, 0.9408, 0.25], ["Se", "8f", 0, 0.3746, 0.5575]], "relaxed_in": "r²SCAN+rVV10", "starting_structure": "a calculated one from the Alexandria database"}, "values": {"band_gap_eV": 2.95, "gap_type": "indirect", "least_direct_gap_eV": 3.02}, "ground_state": {"method": "r²SCAN+rVV10", "program": "dft", "energy_above_hull_meV_per_atom": 0, "band_gap_eV": 2.07, "magnetic_order": "antiferromagnetic"}, "run_times": {"this_property": ["HSE06 single point with band energies (24 atoms, 12 k-points, bands at 8 k-points, spin-polarised): 59 s on 32 vCPUs (AMD EPYC)."]}}